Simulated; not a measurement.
{"formula": "CaPdPb", "space_group": "Pnma", "property": "band gap", "method": {"name": "HSE06, without phonons or spin–orbit coupling", "program": "dft", "known_error": "In our tests HSE06 closed several narrow gaps, of up to 0.3 eV, and an optical one of 0.75 eV. A zero can also be false where the real crystal has a lower symmetry."}, "structure": {"cell": {"a": 7.367, "b": 4.729, "c": 8.198}, "sites": [["Ca", "4c", 0.018, 0.25, 0.195], ["Pd", "4c", 0.2858, 0.25, 0.9015], ["Pb", "4c", 0.1774, 0.25, 0.5777]], "relaxed_in": "r²SCAN", "starting_structure": "a calculated one from the Materials Project"}, "values": {"band_gap_eV": 0.0, "band_gap_with_spin_orbit_eV": null}, "ground_state": {"method": "r²SCAN", "program": "dft", "energy_above_hull_meV_per_atom": 0, "band_gap_eV": 0.0, "band_gap_with_spin_orbit_eV": 0.0, "magnetic_order": "none"}, "notes_on_the_results": {"notes": ["HSE06 with spin–orbit coupling wasn't run, since so plain a metal would have no gap with it either."]}, "run_times": {"this_property": ["HSE06 single point with band energies (12 atoms, 54 k-points, bands at 8 k-points): 3.5 min on 16 vCPUs (AMD EPYC)."]}}